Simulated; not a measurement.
{"formula": "NbAs", "space_group": "Pnma", "property": "relaxed structure and formation energy", "method": {"name": "r²SCAN", "program": "dft", "known_error": "On compounds other than oxides and halides in our tests, it missed measured formation enthalpies by 0.06 eV per atom and volumes by 1.6% on average. Its competing phases and elements may have used one too. Put on one zero, their energies agreed within 0.13 meV per atom in nine of ten, but about one magnetic run in fifty ended in another state."}, "notes": ["A learned potential took the relaxation's first steps, and DFT finished it. No distortion of lower symmetry was looked for, except any that an order of spins or orbitals brings, so the crystal may be unstable against one.", "The hull is built from a list of measured and predicted phases of these elements, in the same method. Most of those were relaxed by a learned potential and then loosely by DFT, which in a few left the potential's cell as it was.", "In our tests the cohesive energies of 22 transition metals missed by 0.4 eV per atom on average, and a compound carries its elements' errors in proportion.", "The states at the Fermi level are averaged over about 0.1 eV.", "The formation energy is relative to bcc Nb and black As (not its usual form)."], "structure": {"cell": {"a": 6.3, "b": 3.535, "c": 6.494}, "sites": [["Nb", "4c", 0.0059, 0.25, 0.1863], ["As", "4c", 0.2014, 0.25, 0.5779]], "relaxed_in": "r²SCAN", "before_relaxation": {"source": "a calculated one from the Alexandria database", "space_group": "Pnma", "cell": {"a": 6.272, "b": 3.506, "c": 6.607}, "sites": [["Nb", "4c", 0.0066, 0.25, 0.1854], ["As", "4c", 0.1948, 0.25, 0.5721]]}}, "values": {"formation_energy_eV_per_atom": -0.723, "energy_above_hull_meV_per_atom": 69, "cohesive_energy_eV_per_atom": 5.37, "band_gap_eV": 0.0, "states_at_fermi_level_per_eV_per_atom": 0.36, "unenhanced_sommerfeld_coefficient_mJ_per_K2_per_mol_of_atoms": 0.85, "density_g_per_cm3": 7.71, "volume_Å3_per_atom": 18.08, "magnetic_order": "none", "dimensions_of_bonding": 3, "is_polar": false, "nearest_neighbours_Å": {"Nb–As": 2.57}, "neighbours": {"Nb": "6 As at 2.57 to 2.83 Å and 6 Nb (2 at 3.00, 2 at 3.26 and 2 at 3.54 Å) [NbAs₆ octahedron, angles 72 to 110°]", "As": "6 Nb at 2.57 to 2.83 Å"}, "lowest_mixture_of_other_formulas": [{"formula": "Nb5As4", "space_group": "I4/m", "share_of_atoms": 0.75, "formation_energy_eV_per_atom": -0.711, "structure_is_by_analogy": true}, {"formula": "NbAs2", "space_group": "C2/m", "share_of_atoms": 0.25, "formation_energy_eV_per_atom": -0.608, "structure_is_from": "the Materials Project"}], "energy_above_that_mixture_meV_per_atom": -38}, "measured": ["Measured on NbAs (I41md): Sommerfeld coefficient 0.045 mJ/(K² mol of atoms) (give or take 0.01, below 7 K, by thermal relaxation calorimetry, on three single crystals together).", "Measured on NbAs (I41md): band gap 0 eV (a metal, no gap).", "Measured on NbAs (I41md): band gap 0 eV (metallic, no gap).", "Measured on NbAs (tetragonal, I41md): density 7.93 g/cm³.", "Measured on NbAs (I41md): volume 17.39 Å³/atom (diffraction)."], "notes_on_the_results": {"notes": ["The crystal lies 69 meV per atom above another structure of this formula, a measured one (COD 1537320) in space group I4_1md. That structure has a formation energy of −0.792 eV per atom and 17.6 Å³ per atom, and is listed with 4 atoms in its primitive cell. On its own mesh of k-points, that structure's gap is zero in r²SCAN.", "The relaxed crystal is itself among the listed phases, one built by analogy with a form of VAs.", "No lower state came from starting with parallel spins."]}, "run_times": {"relaxation_and_ground_state": ["The learned potential PET-MAD, first guess at the structure, which DFT may not use (8 atoms): 18 s on 4 vCPUs (Intel Xeon).", "r²SCAN single point, 5 runs (8 atoms): from 8 s (224 k-points, light settings) to 16 s (224 k-points, spin-polarised, light settings) on 4 vCPUs (AMD EPYC), summing to 64 s.", "r²SCAN relaxation, 2 runs (8 atoms): 8 s (270 k-points, 7 steps) and 11 s (576 k-points, 5 steps) on 16 vCPUs (AMD EPYC).", "r²SCAN single point with band energies (8 atoms, 320 k-points, bands at 282 k-points): 8 s on 16 vCPUs (AMD EPYC).", "Together these used 13 vCPU-minutes."]}}